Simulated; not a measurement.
{"fragment": "MoOCl4", "formula": "MoOCl4", "face": "Mo₃Si(110)", "about": "Part of a network of reactions for the thermal atomic layer deposition of Mo3Si on itself. The slab was cut from the crystal at rev-vdW-DF2's lattice (a = 4.891 Å), and is 6.7 Å thick, with its lowest 44% of atoms held and Si outermost. In rev-vdW-DF2 it had the lowest surface energy of 15 endings of 5 low-index faces that aren't polar, each in its smallest cell, at chemical potentials midway between those of the film's equilibria with its two neighbouring solids. In rev-vdW-DF2's tests of this slab with Cl, CO and an adatom, a finer k-mesh than the energies' moved an energy of adsorption by up to 0.008 eV (0.5%), a wider cell (where the site was the same) by 0.005 eV (0.3%), and more held layers by 0.05 eV (3.1%), where the percentages are of those energies' mean size.", "method": "Plane-wave PAW DFT. rev-vdW-DF2 made the structures and vibrations, from starts that learned potentials proposed, and r²SCAN+rVV10, optB88-vdW and RPBE are single points on those structures. optB88-vdW is close kin to rev-vdW-DF2, so their agreement shows little, and RPBE has no dispersion, so it binds large fragments too weakly. A star marks what is adsorbed. Each fragment is alone in its cell on a clean face, where a film that grows is crowded and rough. Energies are electronic, with no zero-point energy unless they say so. The slab is Mo48Si24, with its lowest 32 atoms held, in a cell of 1.35 nm² by 25 Å, with a dipole correction. Its k-mesh is 2×2 shifted for structures and 3×3 shifted for energies, which are extrapolated from a Gaussian smearing of 0.2 eV. Each energy had a search for lower electronic states. rev-vdW-DF2's also tested for a magnet, and the other methods have spin only where it found one. Free molecules and solids were relaxed in rev-vdW-DF2 too, in cells and meshes of their own, and each method has one cutoff for them and the slab. Atoms count as bonded within 1.22 times the sum of their covalent radii plus 0.1 Å, and hollows of different stacking aren't told apart. Wavenumbers are with the slab held still, so by the reduced mass the stretch of a bond to one of its atoms is too low, by up to about half where that atom is much the lighter.", "search": "The learned potential PET-MAD relaxed 112 starts, which were made by bringing the free molecule down onto the face, and as that could put its centre on the slab, 72 more that were docked. It then tried 96 changes to the lowest. Another learned potential relaxed 144 more starts. DFT relaxed 5 of the proposed structures.", "known_errors": ["Against 9 binding energies of H, O and small molecules on Ru, Rh and Ir, derived from measurements, the mean absolute error was 0.33 eV (29% of the mean size) in rev-vdW-DF2, 0.49 (43%) in r²SCAN+rVV10, 0.33 (29%) in optB88-vdW and 0.29 (25%) in RPBE. In rev-vdW-DF2, all of them were too strong. RPBE's error is mostly that of NH₃ and two alkanes, which it binds too weakly or not at all. In rev-vdW-DF2, 7 differences between them of over 0.2 eV (0.61 on average) were 25% off, and 100% had the right sign. So rev-vdW-DF2 missed our pass mark (0.2 eV and 25%, with differences under 50% off and 85% right in sign). Trends between faces are barely tested. No measured case had a halogen, a precursor or a large ligand, or was on Mo or a compound.", "In all 26 whole reactions that were checked against tabulated enthalpies (of metal halides, carbonyls and RuO₄), all four methods put the way from the gaseous precursor to the film too far uphill, by a mean 1.6 to 1.9 eV a molecule (47% to 57% of the mean size). Their spread doesn't show this error, and how it's shared among the steps is unknown.", "A random 75 early fragments were searched again, about three times as hard and from another seed. In rev-vdW-DF2 that found a state over 0.1 eV lower (3% of a mean formation energy) in 6 of them, by at most 0.8 eV. The larger ones among them had had about 50 to 65 starts on PET-MAD, where later ones have 112."], "first_starts_that_became_something_else_on_PET-MAD": {"MoOCl3* + Cl*": 7}, "adsorption_energy_eV": {"reaction": "MoOCl4(g) → MoOCl4*", "rev-vdW-DF2": -3.48, "r²SCAN+rVV10": -3.67, "optB88-vdW": -3.5, "RPBE": -1.64, "range": "2.03 eV, 66% of their mean size (0.19 eV without RPBE)", "signs": "agree"}, "formation_energy_eV": {"reaction": "Mo(solid) + 4 HCl(g) + H2O(g) → MoOCl4* + 3 H2(g)", "rev-vdW-DF2": -4.28, "r²SCAN+rVV10": -4.36, "optB88-vdW": -4.65, "RPBE": -2.32, "range": "2.33 eV, 60% of their mean size (0.37 eV without RPBE)", "signs": "agree"}, "desorption": {"about": "Whole, by detailed balance with an ideal gas, assuming that every collision sticks with no barrier, on 15 sites a nm². It may react sooner. The adsorbate's atoms vibrate harmonically on a rigid slab, with imaginary modes and those under 50 cm⁻¹ raised to that, which understates the entropy of what is loosely bound.", "°C": [200, 300, 400], "rev-vdW-DF2_zero_point_change_on_adsorbing_eV": 0.01, "free_energy_of_adsorption_at_10_Pa_eV": {"rev-vdW-DF2": [-2.05, -1.77, -1.48], "r²SCAN+rVV10": [-2.24, -1.96, -1.67], "optB88-vdW": [-2.07, -1.78, -1.5], "RPBE": [-0.21, 0.08, 0.36]}, "log10_rate_constant_per_s": {"rev-vdW-DF2": [-18.2, -11.9, -7.5], "r²SCAN+rVV10": [-20.2, -13.5, -8.9], "optB88-vdW": [-18.3, -12.0, -7.6], "RPBE": [1.5, 4.4, 6.4], "range": [21.7, 17.9, 15.3], "range_without_RPBE": [2.0, 1.6, 1.4]}}, "in_rev-vdW-DF2": {"bonded": "Mo to 2 Mo and 1 Si; Cl to 1 Mo (×2); Cl to 1 Si; O to 1 Mo and 1 Si", "bonds_to_the_slab_Å": {"Mo1–Si(s)": [2.53], "Mo1–Mo(s)": [2.53, 3.24], "Cl2–Mo(s)": [2.57], "Cl3–Si(s)": [2.2], "Cl4–Mo(s)": [2.49], "O6–Si(s)": [1.7], "O6–Mo(s)": [2.15]}, "own_bonds_Å": {"Mo1–Cl2": 2.46, "Mo1–Cl3": 2.64, "Mo1–Cl4": 2.51, "Mo1–Cl5": 2.35, "Mo1–O6": 2.11}, "bader_charge_e": -2.22, "bader_charges_e": {"Mo1": 1.3, "Cl2": -0.54, "Cl3": -0.64, "Cl4": -0.51, "Cl5": -0.49, "O6": -1.33}, "work_function_eV": {"clean": 4.7, "with_it": 5.59}, "d_band_centre_of_the_bonded_atoms_when_clean_eV": -0.28, "largest_move_of_a_slab_atom_Å": 0.17, "wavenumbers_cm-1": "63 69 88 98 123 146 154 159 174 196 232 252 266 276 311 339 401 570", "poses_and_their_eV_above_it_on_the_structures_mesh": [["Mo to 2 Mo and 1 Si; Cl to 1 Mo (×2); Cl to 1 Si; O to 1 Mo and 1 Si", 0.0], ["Mo to 3 Mo and 1 Si; Cl to 1 Mo (×2); Cl to 1 Si; O to 1 Mo and 1 Si", 0.25], ["Mo to 2 Mo and 1 Si; Cl to 1 Mo (×2); O to 1 Mo", 0.3], ["Mo to 3 Mo and 1 Si; Cl to 1 Si; Cl to 1 Mo (×2); O to 1 Mo", 0.31], ["Mo to 2 Mo and 2 Si; Cl to 1 Si; Cl to 1 Mo and 1 Si; Cl to 1 Mo; O to 1 Mo and 1 Si", 0.39]], "structure_Å": "Mo1 0.00 0.00 1.70; Cl2 -0.83 2.29 2.09; Cl3 -2.54 -0.47 2.22; Cl4 2.49 -0.29 1.92; Cl5 0.11 -0.66 3.96; O6 0.25 -2.01 1.10; Mo(s) -0.40 -0.90 -0.63; Mo(s) -1.20 2.11 -0.44; Si(s) 1.19 1.38 -0.04; Si(s) -2.79 -0.05 0.07; Mo(s) 2.85 -0.58 -0.52; Si(s) 1.23 -2.91 0.05"}, "run_times": ["a search for a fragment's poses with the learned potential PET-MAD (78 atoms): 909 s on 16 vCPUs (AMD EPYC).", "relaxations with a learned potential, and not DFT (78 atoms): 26 s on one shared H100.", "rev-vdW-DF2 relaxation of a slab, 6 runs (72 to 78 atoms): 31 to 464 s each on 16 vCPUs (AMD EPYC).", "rev-vdW-DF2 single point on a slab, with a search for lower electronic states, 3 runs (72 to 78 atoms): 15 to 678 s each on 16 vCPUs (AMD EPYC).", "r²SCAN+rVV10 single point on a slab, with a search for lower electronic states, 2 runs (72 to 78 atoms): 108 to 212 s each on 16 vCPUs (AMD EPYC).", "optB88-vdW single point on a slab, with a search for lower electronic states, 2 runs (72 to 78 atoms): 43 to 81 s each on 16 vCPUs (AMD EPYC).", "RPBE single point on a slab, with a search for lower electronic states, 2 runs (72 to 78 atoms): 35 to 50 s each on 16 vCPUs (AMD EPYC).", "rev-vdW-DF2 force constants of an adsorbate by finite differences in the DFT code (78 atoms): 694 s on 16 vCPUs (AMD EPYC)."]}